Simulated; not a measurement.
{"formula": "Sr4AgGa3", "space_group": "Pmm2", "property": "relaxed structure and formation energy", "method": {"name": "r²SCAN", "program": "dft", "known_error": "On alloys and other crystals with few anions or none in our tests, it missed measured formation enthalpies by 0.05 eV per atom and volumes by 1.5% on average. Its competing phases and elements may have used any of our builds. Put on one zero, their energies agreed within 0.13 meV per atom in nine of ten, but about one magnetic run in fifty ended in another state."}, "notes": ["A learned potential took the relaxation's first steps, and DFT finished it. No distortion of lower symmetry was looked for, except any that an order of spins or orbitals brings, so the crystal may be unstable against one.", "The hull is built from a list of measured and predicted phases of these elements, in the same method. Most of those were relaxed by a learned potential and then loosely by DFT, which in a few left the potential's cell as it was.", "In our tests the cohesive energies of 22 transition metals missed by 0.4 eV per atom on average, and a compound carries its elements' errors in proportion.", "The states at the Fermi level are averaged over about 0.1 eV.", "A label such as Sr1 counts that element's sites, in the structure's order.", "The formation energy is relative to fcc Sr (ferromagnetic in r²SCAN, unlike the real metal; the moments lower that metal by about 8 meV per Sr atom), fcc Ag and α-Ga.", "Our list of phases has no other structure of this formula, so none was compared."], "structure": {"cell": {"a": 4.503, "b": 4.836, "c": 11.53}, "sites": [["Sr", "1a", 0, 0, 0], ["Sr", "1b", 0, 0.5, 0.494], ["Sr", "1c", 0.5, 0, 0.28], ["Sr", "1d", 0.5, 0.5, 0.7825], ["Ag", "1a", 0, 0, 0.6968], ["Ga", "1b", 0, 0.5, 0.1985], ["Ga", "1c", 0.5, 0, 0.581], ["Ga", "1d", 0.5, 0.5, 0.0793]], "relaxed_in": "r²SCAN", "before_relaxation": {"source": "a calculated one from the Alexandria database", "space_group": "Pmm2", "cell": {"a": 4.575, "b": 4.765, "c": 11.689}, "sites": [["Sr", "1a", 0, 0, 0], ["Sr", "1b", 0, 0.5, 0.4942], ["Sr", "1c", 0.5, 0, 0.2814], ["Sr", "1d", 0.5, 0.5, 0.7837], ["Ag", "1a", 0, 0, 0.6988], ["Ga", "1b", 0, 0.5, 0.2008], ["Ga", "1c", 0.5, 0, 0.579], ["Ga", "1d", 0.5, 0.5, 0.0782]]}}, "values": {"formation_energy_eV_per_atom": -0.4, "energy_above_hull_meV_per_atom": 49, "cohesive_energy_eV_per_atom": 2.72, "band_gap_eV": 0.0, "states_at_fermi_level_per_eV_per_atom": 0.85, "unenhanced_sommerfeld_coefficient_mJ_per_K2_per_mol_of_atoms": 1.99, "density_g_per_cm3": 4.42, "volume_Å3_per_atom": 31.38, "magnetic_order": "none", "dimensions_of_bonding": 3, "is_polar": true, "nearest_neighbours_Å": {"Ag–Ga": 2.62, "Ga–Ga": 2.64, "Sr–Ga": 3.33, "Sr–Ag": 3.36}, "neighbours": {"Sr1": "6 Ga (2 at 3.33 and 4 at 3.43 Å), 1 Ag at 3.50 Å and 6 Sr (2 at 3.94 and 4 at 4.15 Å)", "Sr2": "2 Ag at 3.36 Å, 5 Ga (1 at 3.41 and 4 at 3.45 Å) and 6 Sr (2 at 4.02 and 4 at 4.12 Å)", "Sr3": "7 Ga (2 at 3.35, 4 at 3.43 and 1 at 3.47 Å) and 6 Sr (2 at 3.94 and 4 at 4.12 Å)", "Sr4": "3 Ga (2 at 3.35 and 1 at 3.42 Å), 4 Ag at 3.45 Å and 6 Sr (2 at 4.02 and 4 at 4.15 Å)", "Ag": "2 Ga at 2.62 Å (119° apart) and 7 Sr (2 at 3.36, 4 at 3.45 and 1 at 3.50 Å)", "Ga1 and Ga3": "2 Ga at 2.64 Å (117° apart) and 7 Sr at 3.33 to 3.43 Å", "Ga2": "2 Ag at 2.62 Å (119° apart) and 7 Sr (2 at 3.35, 4 at 3.45 and 1 at 3.47 Å)"}, "lowest_mixture_of_other_formulas": [{"formula": "Sr8Ga7", "space_group": "P2_13", "share_of_atoms": 0.625, "formation_energy_eV_per_atom": -0.481, "structure_is_from": "the Materials Project"}, {"formula": "SrAg", "space_group": "Pnma", "share_of_atoms": 0.25, "formation_energy_eV_per_atom": -0.289, "structure_is_from": "the Materials Project"}, {"formula": "SrGa2", "space_group": "P6/mmm", "share_of_atoms": 0.125, "formation_energy_eV_per_atom": -0.602, "structure_is_from": "the Materials Project"}], "energy_above_that_mixture_meV_per_atom": 49}, "notes_on_the_results": {"notes": ["No moments survive from a start with parallel spins."]}, "run_times": {"relaxation_and_ground_state": ["The learned potential PET-MAD, first guess at the structure, which DFT may not use (8 atoms): 14 s on 4 vCPUs (AMD EPYC).", "r²SCAN single point, 4 runs (8 atoms): from 13 s (144 k-points, light settings) to 40 s (40 k-points, spin-polarised) on 4 vCPUs (AMD EPYC), summing to 1.9 min.", "r²SCAN relaxation (8 atoms, 168 k-points, 6 steps): 15 s on 16 vCPUs (AMD EPYC).", "r²SCAN single point with band energies (8 atoms, 192 k-points, bands at 158 k-points): 15 s on 16 vCPUs (AMD EPYC).", "Together these used 16 vCPU-minutes."]}}